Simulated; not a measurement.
{"formula": "CaCuSF", "space_group": "P4/nmm", "property": "band gap", "method": {"name": "HSE06, without phonons or spin–orbit coupling, but for the values that name the coupling", "program": "dft", "known_error": "In our tests on 80 compounds of Cu or Ag, HSE06 missed the measured gap by 0.35 eV on average, and was usually too narrow."}, "structure": {"origin_choice": 2, "cell": {"a": 3.784, "c": 8.382}, "sites": [["Ca", "2c", 0.25, 0.25, 0.3402], ["Cu", "2a", 0.75, 0.25, 0], ["S", "2c", 0.25, 0.25, 0.8247], ["F", "2b", 0.75, 0.25, 0.5]], "relaxed_in": "r²SCAN", "starting_structure": "a calculated one, made by putting other elements into a structure from the Materials Project or the Crystallography Open Database and relaxing it with the learned potential PET-OMat"}, "values": {"band_gap_eV": 2.9, "gap_type": "direct", "valence_top_at": "Γ", "conduction_bottom_at": "Γ", "least_direct_gap_eV": 2.9, "band_gap_with_spin_orbit_eV": 2.88}, "ground_state": {"method": "r²SCAN", "program": "dft", "energy_above_hull_meV_per_atom": 3, "band_gap_eV": 2.09, "magnetic_order": "none"}, "notes_on_the_results": {"notes": ["The gap with spin–orbit coupling is HSE06's, less the 0.02 eV that the coupling takes from the gap in r²SCAN on this structure."]}, "run_times": {"this_property": ["HSE06 single point (8 atoms, 72 k-points): 9 s on 16 vCPUs (AMD EPYC).", "r²SCAN+SOC single point with band energies (8 atoms, 72 k-points, with a search for the band edges over many further k-points): 10 s on 16 vCPUs (AMD EPYC).", "Together these used 5.1 vCPU-minutes.", "Of these, the runs added for a study of the band edges with spin–orbit coupling (methods run: r²SCAN+SOC) used 2.7 vCPU-minutes.", "A calculation may also rest on runs that weren't added for it."]}}